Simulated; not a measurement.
{"property": "segregation of a dopant, solute or vacancy to a planar fault", "host": "Re", "host_structure": "hcp", "fault": "I2 stacking fault on (0 0 0 1)", "guest": "Al on a site of Re", "series": ["Guests on sites of Re at the I2 stacking fault on (0 0 0 1) in hcp Re"], "definition": "A segregation energy is that of the cell with the guest at a site, less that with it at the reference, 12.3 Å from the fault's middle. A negative one means that the fault binds the guest.", "method": "r²SCAN, with plane waves and PAW, in a fixed periodic cell of 144 sites, in which the faults lie 27 Å apart and the guest 9.6 Å from its images. The learned potential PET-MAD, which knows no charge, relaxed 15 starts, with the guest or its neighbours pushed off each site. r²SCAN relaxed every atom, from each ideal site, keeping each start's symmetry. The plane waves faded out smoothly about a cutoff of 420 eV, with Gaussian smearing of 0.2 eV, and energies are taken to zero width. It was relaxed on 4×4×1 k-points, and its energy is on 7×7×2. The DFT code's search for lower electronic states ran on each final structure, on the coarser mesh, and included magnetic ones. PBEsol and RPBE repeated the main sites as single points on r²SCAN's structures, at 330 and 330 eV. The structures were scaled by 0.997 for PBEsol and 1.009 for RPBE, which brings the pure host to that functional's own volume. There is no spin–orbit coupling, and no vibration or temperature. Neighbours are listed out to 3.34 Å, or to 1.22 times the nearest one's distance if that is more.", "known_errors": "No segregation energy has been checked directly. The changes that they imply in an intrinsic fault's energy missed their check against four measured alloys of Cu and Ag, with 5 to 10% of solute: all fell, as measured, but the median error was 75% (8 mJ/m²), and the three of Cu fell too far. Wider or longer cells, or denser k-meshes, moved the energies of ten substitutional solutes in nonmagnetic elemental metals by 0.005 eV (5%) on average, and at most by 0.02. Larger cells weren't tried in compounds. A search with three times the starts and no symmetry changed one of 13 cases drawn at random, none of them an interstitial, by over 0.01 eV. That was Ni in TiN, by 0.06, which can leave its site in several directions. A metal's expansion is an estimate, corrected by the finer mesh's stress and a guessed stiffness, and can differ by 0.05 Å from its relaxed structure's.", "doubts": ["Some of these results are doubtful; see the notes after them."], "segregation_energy_on_the_site_nearest_the_fault's_middle_eV": {"r2SCAN": 0.052, "PBEsol": 0.053, "RPBE": 0.04}, "agreement": "The methods agree on the sign. They span 0.013, or 27% of their mean size.", "lowest_site_near_the_fault": {"height_ang": -3.36, "segregation_energy_eV": {"r2SCAN": -0.061, "PBEsol": -0.052, "RPBE": -0.057}}, "sites": [{"height_ang": -1.11, "segregation_energy_eV": {"r2SCAN": 0.052, "PBEsol": 0.053, "RPBE": 0.04}, "r2SCAN": {"without_the_guest": {"stacking": "cubic", "neighbours_ang": "3 Re at 2.731, 9 Re at 2.759", "bader_charge_e": -0.03}, "neighbours_ang": "3 Re at 2.770, 7 Re at 2.800, 2 Re at 2.804", "move_off_the_site_ang": 0.04, "bader_charge_e": 1.97, "segregation_on_the_coarser_mesh_eV": 0.061}}, {"height_ang": -3.36, "segregation_energy_eV": {"r2SCAN": -0.061, "PBEsol": -0.052, "RPBE": -0.057}, "r2SCAN": {"without_the_guest": {"stacking": "hexagonal", "neighbours_ang": "3 Re at 2.728, 9 Re at 2.759", "bader_charge_e": 0.03}, "neighbours_ang": "3 Re at 2.760, 6 Re at 2.777, 3 Re at 2.787", "move_off_the_site_ang": 0.06, "bader_charge_e": 1.98, "segregation_on_the_coarser_mesh_eV": -0.03}}, {"height_ang": -5.58, "segregation_energy_eV": {"r2SCAN": 0.096}, "r2SCAN": {"without_the_guest": {"stacking": "hexagonal", "neighbours_ang": "3 Re at 2.728, 3 Re at 2.749, 6 Re at 2.759", "bader_charge_e": 0.0}, "neighbours_ang": "3 Re at 2.752, 3 Re at 2.759, 6 Re at 2.777", "move_off_the_site_ang": 0.02, "bader_charge_e": 1.98, "segregation_on_the_coarser_mesh_eV": 0.111}}, {"height_ang": -10.04, "segregation_energy_eV": {"r2SCAN": 0.033}, "r2SCAN": {"without_the_guest": {"stacking": "hexagonal", "neighbours_ang": "3 Re at 2.735, 3 Re at 2.747, 6 Re at 2.759", "bader_charge_e": 0.0}, "neighbours_ang": "3 Re at 2.754, 3 Re at 2.759, 6 Re at 2.775", "move_off_the_site_ang": 0.01, "bader_charge_e": 1.97, "segregation_on_the_coarser_mesh_eV": 0.045}}, {"height_ang": -12.28, "role": "the reference", "stands_at_eV": 0.0, "r2SCAN": {"without_the_guest": {"stacking": "hexagonal", "neighbours_ang": "3 Re at 2.735, 3 Re at 2.747, 6 Re at 2.759", "bader_charge_e": 0.0}, "neighbours_ang": "3 Re at 2.754, 3 Re at 2.761, 6 Re at 2.774", "move_off_the_site_ang": 0.02, "bader_charge_e": 1.98}}], "change_in_the_fault's_energy_for_each_percent_of_those_sites_mJ_per_m2": {"about": "It's an estimate for dilute guests spread at random, with no segregation. One part sums the energies on the 6 atomic planes of Re nearest the fault, and is uncertain by about 4.8, from the reference alone. The other is from the clean fault's energies in the DFT code under biaxial strains of ±2%, as each per cent changes the lattice by −0.003%, taken as alike along all axes.", "r2SCAN": 4.2, "its_parts": {"from_the_sites": 4.2, "from_the_lattice": 0.0}}, "relaxation_volume_at_the_reference_from_the_cell's_pressure_r2SCAN_ang3": -0.1, "clean_fault_r2SCAN": {"energy_mJ_per_m2": 201, "expansion_along_the_normal_ang": 0.01, "volume_for_each_site_ang3": 14.71}, "perfect_crystal_r2SCAN": {"space_group": "P6_3/mmc (194)", "unstrained_cell_to_which_the_indices_refer": {"a_ang": 2.759, "b_ang": 2.759, "c_ang": 4.461, "alpha": 90.0, "beta": 90.0, "gamma": 120.0}, "bulk_modulus_at_fixed_shape_and_sites_GPa": 387}, "structures_r2SCAN": {"about": "The atoms are those nearest the guest, in Å from it, with z along the fault's normal.", "cell_ang": [[8.276, -4.778, 0.0], [0.0, 9.557, 0.0], [-1.379, -0.796, 26.776]], "at_a_height_of_-1.11_ang": ["Al 0.000 0.000 0.000", "Re -0.003 -1.634 2.236", "Re -1.416 0.814 2.236", "Re 1.413 0.816 2.240", "Re -1.365 -0.788 -2.313", "Re 1.400 2.424 -0.066", "Re 2.799 0.000 -0.066", "Re 0.001 1.576 -2.316", "Re 1.366 -0.787 -2.316", "Re 1.396 -2.427 -0.063", "Re -1.404 2.423 -0.063", "Re -1.403 -2.428 -0.064", "Re -2.804 -0.001 -0.064", "Re 2.734 -1.579 2.164", "Re 0.000 3.157 2.164", "Re -2.738 -1.581 2.164", "Re 0.001 -3.189 -2.284", "Re -2.761 1.595 -2.284", "Re 2.764 1.596 -2.288", "Re -0.003 -0.002 -4.581", "Re -1.382 -0.798 4.418", "Re -0.006 1.587 4.429", "Re 1.371 -0.799 4.429", "Re 4.128 2.384 -0.017", "Re 1.380 -4.005 2.186", "Re -2.778 3.198 2.186", "Re -1.385 -4.007 2.185", "Re -4.163 0.804 2.185", "Re -0.002 -4.773 -0.018", "Re -4.135 2.385 -0.018"], "at_the_reference": ["Al 0.000 0.000 0.000", "Re 1.373 0.793 2.251", "Re -0.005 -1.588 2.250", "Re -1.378 0.790 2.250", "Re 1.367 0.789 -2.265", "Re -0.006 -1.582 -2.264", "Re -1.373 0.786 -2.264", "Re -1.364 -2.414 -0.017", "Re -2.773 0.026 -0.017", "Re 1.366 -2.414 -0.018", "Re -1.407 2.390 -0.018", "Re 1.412 2.390 -0.017", "Re 2.775 0.028 -0.017", "Re 2.757 -1.598 2.210", "Re -0.005 3.187 2.210", "Re -2.768 -1.598 2.215", "Re 2.759 -1.599 -2.234", "Re -0.005 3.189 -2.234", "Re -2.772 -1.601 -2.239", "Re -0.002 -0.001 4.511", "Re -0.002 -0.001 -4.561", "Re -4.114 -2.375 -0.008", "Re 0.001 4.754 -0.008", "Re 4.118 -2.376 -0.008", "Re 1.376 -3.988 2.224", "Re -2.766 3.185 2.224", "Re -1.383 -3.989 2.221", "Re -4.146 0.796 2.221", "Re 2.758 3.185 -2.241", "Re 4.137 0.796 -2.241"]}, "notes_on_the_results": {"doubts": ["The two farthest sites differ by 0.033 eV, or 34% of the largest energy near the fault, so the reference is that uncertain."]}, "run_times": ["r²SCAN relaxation of the perfect crystal, in the DFT code (2 atoms): 23 s on 8 vCPUs (AMD EPYC).", "r²SCAN relaxation of a fault, with single points of it and of the perfect crystal, in the DFT code (12 atoms): 305 s on 16 vCPUs (AMD EPYC).", "a search of a guest's sites and forms on the learned potential PET-MAD (144 atoms): 72 s on 16 vCPUs (AMD EPYC).", "r²SCAN runs of the wide cell without a guest, in the DFT code, 2 runs (144 atoms): 225 to 672 s each on 16 vCPUs (AMD EPYC, AMD EPYC 9755).", "r²SCAN relaxation and single point of a guest at one site, in the DFT code, 5 runs (144 atoms): 2,299 to 4,439 s each on 16 vCPUs (AMD EPYC, Intel Xeon, Intel Xeon 6975P-C, Intel Xeon Platinum 8488C).", "PBEsol search for the perfect crystal's volume, in the DFT code (2 atoms): 11 s on 8 vCPUs (AMD EPYC).", "PBEsol single points on r²SCAN's structures, in the DFT code, 3 runs (144 atoms): 938 to 1,382 s each on 16 vCPUs (AMD EPYC 9755, Intel Xeon).", "RPBE search for the perfect crystal's volume, in the DFT code (2 atoms): 14 s on 8 vCPUs (AMD EPYC).", "RPBE single points on r²SCAN's structures, in the DFT code, 3 runs (144 atoms): 782 to 1,195 s each on 16 vCPUs (Intel Xeon, Intel Xeon Platinum 8488C)."]}